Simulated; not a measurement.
{"formula": "ReGa5", "space_group": "Cmce", "property": "orbital make-up of the electronic states", "method": {"name": "r²SCAN, with Löwdin's projections of the states", "program": "our DFT code", "known_error": "In our tests on 61 crystals, our DFT code and VASP agreed within 0.05 eV on a centre and 1 point on a share nine times in ten, but another choice of orbitals often changes a share by 10 to 60% of itself, and typically moves a centre by 0.1 eV, or by 0.3 for an early metal's d and 0.7 for a metal's p."}, "notes": ["Our DFT code projects the states on free atoms' orbitals, made orthogonal by Löwdin's method, and our own script averages over energy, so counts and shares are approximate.", "A shell's centre is the mean energy of the middle 80% of its filled states, over all its element's atoms, and its marks are the means around their 10% and 90% points. Its count includes its share of the bonds, so a formally empty shell has one too.", "Energies are from the Fermi level, and states are counted down to −12 eV, or −17 for Ga 4s and Ga 4p. A shell may have gaps between its marks, so its centre is a mean and needn't be a level. Weight in a distant band can pull a mark far out, and the centre too.", "Densities of states are of both spins, and are converged to about 5%, except beside narrow peaks and in dips. Those at the Fermi level are averaged over about 0.1 eV, so beside a steep edge they take in its tail.", "The rest of the states lies in shells that aren't named, such as most elements' outer s, or in no orbital, as between the atoms. Most metals' empty p shells aren't projected on, so their neighbours' counts and shares take in part of that weight.", "These states are calculated without spin–orbit coupling, which would split Re 5d."], "values": {"filled_shells": {"Re 5d": {"electrons_per_atom": 6.3, "centre_eV": -3.05, "lower_mark_eV": -5.8, "upper_mark_eV": -1.3}, "Ga 4s": {"electrons_per_atom": 1.1, "centre_eV": -6.63, "lower_mark_eV": -10.2, "upper_mark_eV": -2.8}, "Ga 4p": {"electrons_per_atom": 1.9, "centre_eV": -4.13, "lower_mark_eV": -9.0, "upper_mark_eV": -1.2}}, "states_at_the_fermi_level_per_eV_per_atom": 0.22, "mean_states_per_eV_per_atom_in_ranges_from_the_fermi_level": {"−1.5 to 0 eV": 0.27, "−0.3 to 0 eV": 0.23, "0 to 0.3 eV": 0.18, "0 to 1.5 eV": 0.32}, "shares_at_the_fermi_level_percent": {"Ga 4p": 66, "Re 5d": 20, "Ga 4s": 12, "the rest": 2}, "states_at_the_fermi_level_per_eV_per_atom_of_its_element": {"Re 5d": 0.26, "Ga 4s": 0.03, "Ga 4p": 0.17}}, "structure": {"cell": {"a": 9.192, "b": 10.049, "c": 9.32}, "sites": [["Re", "8f", 0, 0.1582, 0.0124], ["Ga", "8c", 0.25, 0.25, 0], ["Ga", "8f", 0, 0.0901, 0.5832], ["Ga", "8f", 0, 0.2145, 0.2792], ["Ga", "16g", 0.1513, 0.013, 0.8346]], "relaxed_in": "r²SCAN", "starting_structure": "a calculated one from the Materials Cloud three-dimensional crystals database, as copied in the data set Massive Atomic Diversity"}, "ground_state": {"method": "r²SCAN", "program": "our DFT code", "energy_above_hull_meV_per_atom": 1, "magnetic_order": "none"}, "notes_on_the_results": {"notes": ["Within 1.5 eV of the Fermi level the density of states, per eV and atom and averaged over about 0.1 eV, is highest (0.65) at the lower end of that range. Within 1.5 eV of the Fermi level it is lowest (0.14) at −0.55 eV."]}, "run_times": {"this_property": ["Our DFT code, r²SCAN single point with density of states (24 atoms, 144 k-points, 700-point k-mesh for the density of states): 84 s on 16 vCPUs (AMD EPYC)."]}}